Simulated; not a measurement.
{"formula": "CuAuGa4", "space_group": "P4/mmm", "property": "Bader charges", "method": {"name": "r²SCAN, with Bader's analysis of the density", "program": "our DFT code", "known_error": "In our tests on over 100 crystals, our DFT code's and VASP's mean charges of an element differed by 0.01 e in the median, and by about 0.3 e at most, in perchlorates, where our DFT code's match a calculation with all the electrons."}, "notes": ["A Bader charge is not an oxidation state: in a salt it's usually smaller, and in an alloy it also counts how the atoms share the space.", "Our own script averages the atoms' charges, and gives any maximum of the density on a bond between two like atoms of a non-metal or metalloid to those atoms.", "Electrons between the atoms, as in an electride, count as an atom's unless the density has a maximum there.", "The values leave out spin–orbit coupling."], "values": {"mean_charges_e": {"Cu": -0.52, "Au": -1.08, "Ga": 0.4}, "mean_basin_volumes_Å3": {"Cu": 14.9, "Au": 24.2, "Ga": 16.2}}, "structure": {"cell": {"a": 4.139, "c": 6.059}, "sites": [["Cu", "1a", 0, 0, 0], ["Au", "1d", 0.5, 0.5, 0.5], ["Ga", "4i", 0, 0.5, 0.2288]], "relaxed_in": "r²SCAN", "starting_structure": "a calculated one from the Alexandria database"}, "ground_state": {"method": "r²SCAN", "program": "our DFT code", "energy_above_hull_meV_per_atom": 2, "magnetic_order": "none"}, "run_times": {"this_property": ["Our DFT code, r²SCAN single point with Bader charges (6 atoms, 864 k-points): 20 s on 4 vCPUs (AMD EPYC)."]}}